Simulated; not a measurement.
{"formula": "BaIn2F8", "space_group": "C2/m", "property": "electric field gradients and quadrupole couplings", "method": {"name": "r²SCAN", "program": "dft", "known_error": "In our tests on 74 crystals, 83 quadrupole couplings of various elements lay typically 10% from the measured ones, and within 25% four times in five, though small ones can be far off."}, "notes": ["The gradients are for atoms at rest. Vzz is the tensor's principal value of largest size. A coupling is the size of eQVzz/h, for the isotope's tabulated quadrupole moment Q (Stone, IAEA, INDC(NDS)-0833, 2021). A site's number counts its element's sites in the structure's order.", "Spin–orbit coupling is left out, which can move the gradients at and beside In. In our tests it moved some heavy elements' by next to nothing, and Bi's in Bi₂Se₃ by over half.", "The remaining notes are on the crystal's structure and ground state.", "The gap of a halide in r²SCAN is typically 25 to 35% too narrow, by our tests."], "caution": "Some of these results are doubtful; see the notes after them.", "structure": {"cell": {"a": 6.734, "b": 10.263, "c": 4.159, "beta": 98.75}, "sites": [["Ba", "2a", 0, 0, 0], ["In", "4h", 0, 0.3256, 0.5], ["F", "4g", 0, 0.2648, 0], ["F", "4i", 0.3978, 0, 0.2272], ["F", "8j", 0.1882, 0.1415, 0.5608]], "relaxed_in": "r²SCAN", "starting_structure": "a calculated one, made by putting other elements into a structure from the Materials Project or the Crystallography Open Database and relaxing it with the learned potential PET-OMat"}, "values": {"sites": {"Ba": {"Vzz_1e21_V_per_m2": 3.09, "asymmetry": 0.2, "isotope": "137Ba", "quadrupole_coupling_size_MHz": 17.6, "highest_NQR_line_MHz": 8.87}, "In": {"Vzz_1e21_V_per_m2": 2.63, "asymmetry": 0.27, "Vzz_axis": "at 47° to its shortest bond (to F)", "isotope": "115In", "quadrupole_coupling_size_MHz": 49.2, "highest_NQR_line_MHz": 8.15}, "F1": {"Vzz_1e21_V_per_m2": 10.6, "asymmetry": 0.26}, "F2": {"Vzz_1e21_V_per_m2": -8.37, "asymmetry": 0.88}, "F3": {"Vzz_1e21_V_per_m2": 5.6, "asymmetry": 0.76}}}, "ground_state": {"method": "r²SCAN", "program": "dft", "energy_above_hull_meV_per_atom": 0, "magnetic_order": "none"}, "notes_on_the_results": {"notes": ["By Löwdin's projections, In's p orbital along the axis of Vzz holds 0.32 electrons, and the two across it 0.34 each on average. These counts move charge from anions to cations, so they compare only between sites with like neighbours, and to about 0.03 electron. In our tests an imbalance of under 0.2 electron followed the gradient poorly.", "Where the asymmetry is near 1, Vzz's sign and axis say little."]}, "run_times": {"this_property": ["r²SCAN single point with electric field gradients (11 atoms, 288 k-points): 15 s on 4 vCPUs (AMD EPYC).", "r²SCAN single point (11 atoms, 288 k-points): 23 s on 4 vCPUs (AMD EPYC).", "Together these used 2.5 vCPU-minutes."]}}